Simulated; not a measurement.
{"formula": "LuRh4B4", "space_group": "P4_2/nmc", "property": "electric field gradients and quadrupole couplings", "method": {"name": "r²SCAN", "program": "dft", "known_error": "In our tests on 74 crystals, 83 quadrupole couplings of various elements lay typically 10% from the measured ones, and within 25% four times in five, though small ones can be far off."}, "notes": ["The gradients are for atoms at rest. Vzz is the tensor's principal value of largest size. A coupling is the size of eQVzz/h, for the isotope's tabulated quadrupole moment Q (Stone, IAEA, INDC(NDS)-0833, 2021).", "Spin–orbit coupling is left out, which can move the gradients at and beside Lu. In our tests it moved some heavy elements' by next to nothing, and Bi's in Bi₂Se₃ by over half."], "caution": "Some of these results are doubtful; see the notes after them.", "values": {"sites": {"Lu": {"Vzz_1e21_V_per_m2": -15.4, "asymmetry": 0.0, "isotope": "175Lu", "quadrupole_coupling_size_MHz": 1303, "highest_NQR_line_MHz": 279}, "Rh": {"Vzz_1e21_V_per_m2": -3.01, "asymmetry": 0.44}, "B": {"Vzz_1e21_V_per_m2": -0.45, "asymmetry": 0.47, "Vzz_axis": "at 23° to its shortest bond (to B)", "isotope": "11B", "quadrupole_coupling_size_MHz": 0.443, "highest_NQR_line_MHz": 0.23}}}, "structure": {"origin_choice": 2, "cell": {"a": 5.289, "c": 7.372}, "sites": [["Lu", "2a", 0.75, 0.25, 0.75], ["Rh", "8g", 0.25, 0.5014, 0.6031], ["B", "8g", 0.25, 0.0799, 0.898]], "relaxed_in": "r²SCAN", "starting_structure": "a calculated one from the Materials Project"}, "ground_state": {"method": "r²SCAN", "program": "dft", "energy_above_hull_meV_per_atom": 21, "magnetic_order": "none"}, "notes_on_the_results": {"notes": ["By Löwdin's projections, B's p orbital along the axis of Vzz holds 0.87 electrons, and the two across it 0.84 each on average. These counts move charge from anions to cations, so they compare only between sites with like neighbours, and to about 0.03 electron. In our tests an imbalance of under 0.2 electron followed the gradient poorly.", "At Lu and Rh, a coarser mesh of k-points may change the gradient by up to a quarter, or by 0.04 × 10²¹ V/m² where it is small."]}, "run_times": {"this_property": ["r²SCAN single point with electric field gradients, 2 runs (18 atoms): 12 s (490 k-points) and 18 s (864 k-points) on 16 vCPUs (AMD EPYC).", "r²SCAN single point (18 atoms, 490 k-points): 13 s on 16 vCPUs (AMD EPYC).", "Together these used 11 vCPU-minutes."]}}